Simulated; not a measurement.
{"series": "Ions by the loss of O from MO(NMe2), in the gas", "what_changes": "the central atom, M", "about": "These values are gathered from the members' own records, and the series may have further members that aren't given here. A pair of members is compared in the methods that have both. The methods disagree on it if two put it in opposite orders, each by more than any stated margin, and it's otherwise too close to tell if one is within that margin. Signs are counted likewise. A percentage is null where the mean size is within the margin. Agreement between methods doesn't show that they're right.", "quantities": [{"quantity": "the threshold at 0 K of dissociative attachment, with the electron on what is lost, in eV", "methods_and_checks": ["A threshold is the least energy that an electron has to bring for the parts at rest, with no barrier or resonance calculated, and a negative one means that the step gives out energy. Single points in PySCF, in a triple-zeta basis with diffuse functions (quadruple zeta for CCSD(T)), on ωB97X-D3(BJ) structures, with a shared spin–orbit shift and, unless the value is vertical, zero-point energy. A member may never have been made. Each ion has the lowest form that any start reached. Other isomers weren't searched for, and may lie lower. Thresholds of attachment aren't checked against measurements."], "members": [{"member": "e⁻ + MoO(NMe2) → Mo(NMe2) + O⁻", "note": "ωB97M-V is 0.36 eV from CCSD(T) for this value, so the main value is unsure.", "ωB97M-V": 5.08, "PBE0-D3(BJ)": 5.08, "r²SCAN-D4": 5.29, "B2GP-PLYP-D3(BJ)": 5.53, "CCSD(T)": 5.44}, {"member": "e⁻ + WO(NMe2) → W(NMe2) + O⁻", "ωB97M-V": 5.67, "PBE0-D3(BJ)": 6.01, "r²SCAN-D4": 6.3, "B2GP-PLYP-D3(BJ)": 6.09, "CCSD(T)": 5.89}, {"member": "e⁻ + ReO(NMe2) → Re(NMe2) + O⁻", "ωB97M-V": 5.27, "PBE0-D3(BJ)": 5.52, "r²SCAN-D4": 5.92, "B2GP-PLYP-D3(BJ)": 5.75, "CCSD(T)": 5.53}], "agreement": {"margin": 0.05, "all methods": {"on_each_member's_sign": {"agree": 3, "disagree": 0}, "on_each_pair's_order": {"agree": 3, "disagree": 0}}, "PBE0-D3(BJ) against ωB97M-V": {"on_each_member's_sign": {"agree": 3, "disagree": 0}, "on_each_pair's_order": {"agree": 3, "disagree": 0}, "mean_difference": 0.197, "mean_absolute_difference_as_percent_of_the_mean_size": 3.7, "mean_absolute_difference_in_changes_between_members_as_percent_of_their_mean_size": 57.6}, "r²SCAN-D4 against ωB97M-V": {"on_each_member's_sign": {"agree": 3, "disagree": 0}, "on_each_pair's_order": {"agree": 3, "disagree": 0}, "mean_difference": 0.497, "mean_absolute_difference_as_percent_of_the_mean_size": 9.3, "mean_absolute_difference_in_changes_between_members_as_percent_of_their_mean_size": 74.6}, "B2GP-PLYP-D3(BJ) against ωB97M-V": {"on_each_member's_sign": {"agree": 3, "disagree": 0}, "on_each_pair's_order": {"agree": 3, "disagree": 0}, "mean_difference": 0.45, "mean_absolute_difference_as_percent_of_the_mean_size": 8.4, "mean_absolute_difference_in_changes_between_members_as_percent_of_their_mean_size": 10.2}, "CCSD(T) against ωB97M-V": {"on_each_member's_sign": {"agree": 3, "disagree": 0}, "on_each_pair's_order": {"agree": 3, "disagree": 0}, "mean_difference": 0.28, "mean_absolute_difference_as_percent_of_the_mean_size": 5.2, "mean_absolute_difference_in_changes_between_members_as_percent_of_their_mean_size": 23.7}}}, {"quantity": "the threshold at 0 K of dissociative ionisation, in eV", "methods_and_checks": ["A threshold is the least energy that an electron has to bring for the parts at rest, with no barrier or resonance calculated, and a negative one means that the step gives out energy. Single points in PySCF, in a triple-zeta basis with diffuse functions (quadruple zeta for CCSD(T)), on ωB97X-D3(BJ) structures, with a shared spin–orbit shift and, unless the value is vertical, zero-point energy. A member may never have been made. Each ion has the lowest form that any start reached. Other isomers weren't searched for, and may lie lower. The check that follows covers only the members that are marked as within it. On 16 measured thresholds of dissociative ionisation (of halomethanes, three hydrides and three carbonyls), ωB97M-V is off by a mean of 0.25 eV (2.1%), which passes the limit of 3% that was set beforehand, as do its trends."], "members": [{"member": "e⁻ + MoO(NMe2) → Mo(NMe2)⁺ + O + 2 e⁻", "note": "CCSD(T) is unsure, since its triples move it by 0.67 eV for this value.", "ωB97M-V": 12.69, "PBE0-D3(BJ)": 12.54, "r²SCAN-D4": 12.84, "B2GP-PLYP-D3(BJ)": 13.04, "CCSD(T)": 12.9}, {"member": "e⁻ + WO(NMe2) → W(NMe2)⁺ + O + 2 e⁻", "ωB97M-V": 13.69, "PBE0-D3(BJ)": 13.51, "r²SCAN-D4": 13.8, "B2GP-PLYP-D3(BJ)": 13.87, "CCSD(T)": 13.76}, {"member": "e⁻ + ReO(NMe2) → Re(NMe2)⁺ + O + 2 e⁻", "note": "CCSD(T) is unsure, since its triples move it by 0.83 eV for this value. The quartet of Re(NMe2)⁺ lies too close to its sextet to be sure of its spin.", "ωB97M-V": 13.7, "PBE0-D3(BJ)": 13.42, "r²SCAN-D4": 13.83, "B2GP-PLYP-D3(BJ)": 13.89, "CCSD(T)": 13.74}], "agreement": {"margin": 0.05, "all methods": {"on_each_member's_sign": {"agree": 3, "disagree": 0}, "on_each_pair's_order": {"agree": 2, "disagree": 0, "too_close_to_tell": 1}}, "PBE0-D3(BJ) against ωB97M-V": {"on_each_member's_sign": {"agree": 3, "disagree": 0}, "on_each_pair's_order": {"agree": 2, "disagree": 0, "too_close_to_tell": 1}, "mean_difference": -0.203, "mean_absolute_difference_as_percent_of_the_mean_size": 1.5, "mean_absolute_difference_in_changes_between_members_as_percent_of_their_mean_size": 12.9}, "r²SCAN-D4 against ωB97M-V": {"on_each_member's_sign": {"agree": 3, "disagree": 0}, "on_each_pair's_order": {"agree": 2, "disagree": 0, "too_close_to_tell": 1}, "mean_difference": 0.13, "mean_absolute_difference_as_percent_of_the_mean_size": 1.0, "mean_absolute_difference_in_changes_between_members_as_percent_of_their_mean_size": 4.0}, "B2GP-PLYP-D3(BJ) against ωB97M-V": {"on_each_member's_sign": {"agree": 3, "disagree": 0}, "on_each_pair's_order": {"agree": 2, "disagree": 0, "too_close_to_tell": 1}, "mean_difference": 0.24, "mean_absolute_difference_as_percent_of_the_mean_size": 1.8, "mean_absolute_difference_in_changes_between_members_as_percent_of_their_mean_size": 16.8}, "CCSD(T) against ωB97M-V": {"on_each_member's_sign": {"agree": 3, "disagree": 0}, "on_each_pair's_order": {"agree": 2, "disagree": 0, "too_close_to_tell": 1}, "mean_difference": 0.107, "mean_absolute_difference_as_percent_of_the_mean_size": 0.8, "mean_absolute_difference_in_changes_between_members_as_percent_of_their_mean_size": 16.8}}}, {"quantity": "the threshold at 0 K of dissociative attachment, with the electron on what remains, in eV", "methods_and_checks": ["A threshold is the least energy that an electron has to bring for the parts at rest, with no barrier or resonance calculated, and a negative one means that the step gives out energy. Single points in PySCF, in a triple-zeta basis with diffuse functions (quadruple zeta for CCSD(T)), on ωB97X-D3(BJ) structures, with a shared spin–orbit shift and, unless the value is vertical, zero-point energy. A member may never have been made. Each ion has the lowest form that any start reached. Other isomers weren't searched for, and may lie lower. Thresholds of attachment aren't checked against measurements."], "members": [{"member": "e⁻ + MoO(NMe2) → Mo(NMe2)⁻ + O", "note": "In the reference determinant of B2GP-PLYP-D3(BJ), Mo(NMe2)⁻ is a mixture of spins (⟨S²⟩ is 6.49, against 6.00 for a pure quintet), which makes B2GP-PLYP-D3(BJ) less sure.", "ωB97M-V": 5.89, "PBE0-D3(BJ)": 6.04, "r²SCAN-D4": 6.38, "B2GP-PLYP-D3(BJ)": 6.39, "CCSD(T)": 6.13}, {"member": "e⁻ + WO(NMe2) → W(NMe2)⁻ + O", "ωB97M-V": 6.72, "PBE0-D3(BJ)": 6.92, "r²SCAN-D4": 7.28, "B2GP-PLYP-D3(BJ)": 7.19, "CCSD(T)": 6.87}, {"member": "e⁻ + ReO(NMe2) → Re(NMe2)⁻ + O", "note": "CCSD(T) is unsure, since its triples move it by 0.67 eV for this value.", "ωB97M-V": 6.1, "PBE0-D3(BJ)": 6.24, "r²SCAN-D4": 6.73, "B2GP-PLYP-D3(BJ)": 6.56, "CCSD(T)": 6.14}], "agreement": {"margin": 0.05, "all methods": {"on_each_member's_sign": {"agree": 3, "disagree": 0}, "on_each_pair's_order": {"agree": 2, "disagree": 0, "too_close_to_tell": 1}}, "PBE0-D3(BJ) against ωB97M-V": {"on_each_member's_sign": {"agree": 3, "disagree": 0}, "on_each_pair's_order": {"agree": 3, "disagree": 0}, "mean_difference": 0.163, "mean_absolute_difference_as_percent_of_the_mean_size": 2.6, "mean_absolute_difference_in_changes_between_members_as_percent_of_their_mean_size": 7.2}, "r²SCAN-D4 against ωB97M-V": {"on_each_member's_sign": {"agree": 3, "disagree": 0}, "on_each_pair's_order": {"agree": 3, "disagree": 0}, "mean_difference": 0.56, "mean_absolute_difference_as_percent_of_the_mean_size": 9.0, "mean_absolute_difference_in_changes_between_members_as_percent_of_their_mean_size": 16.9}, "B2GP-PLYP-D3(BJ) against ωB97M-V": {"on_each_member's_sign": {"agree": 3, "disagree": 0}, "on_each_pair's_order": {"agree": 3, "disagree": 0}, "mean_difference": 0.477, "mean_absolute_difference_as_percent_of_the_mean_size": 7.6, "mean_absolute_difference_in_changes_between_members_as_percent_of_their_mean_size": 4.8}, "CCSD(T) against ωB97M-V": {"on_each_member's_sign": {"agree": 3, "disagree": 0}, "on_each_pair's_order": {"agree": 2, "disagree": 0, "too_close_to_tell": 1}, "mean_difference": 0.143, "mean_absolute_difference_as_percent_of_the_mean_size": 2.3, "mean_absolute_difference_in_changes_between_members_as_percent_of_their_mean_size": 24.1}}}]}